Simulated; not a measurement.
{"property": "migration barrier of a dopant or an impurity", "host": "Si3N4", "host_structure": "β-phase", "guest": "Mn", "defect": "interstitial Mn", "charge": 2, "unpaired_electrons": 5, "choice_of_charge": "A rough first look in r²SCAN tried the charges +3, +2, +1 and 0, and set aside +3, for which it had no lowest form that held its carriers. This one was taken as the lowest of the rest over part of the gap. It needn't be the stable one at a given Fermi level.", "definition": "The highest point of the lowest path that was found on which the guest can travel without end in at least one direction, counted from the defect's lowest form (a form is a relaxed local minimum), at a fixed charge and spin. As for diffusion in equilibrium, the path needn't pass through that form, though a guest that starts there has to get out of it first. The guest may take a host atom's site while that atom stays beside it (within 3.3 Å for the lowest form, unless the path has a lower one, and about 4.3 Å on the way, or 0.3 Å more in the larger cell). It leaves out the energy to form the defect, and any trapping at others.", "method": "Plane-wave PAW DFT in our DFT code, on the host's r²SCAN lattice, with the supercell fixed and all atoms free. Forms were relaxed from many starts and joined by climbing-image elastic bands, in r²SCAN at 420 eV, in 126 sites with one mean-value k-point. The search then went on from its low forms and hops in 280 sites with the Γ point. In all it took 62 relaxations and 24 bands in r²SCAN. r²SCAN's barrier is from single points on the deciding structures, at 520 eV with one mean-value k-point. HSE06's adds to each of those the change from r²SCAN to HSE06 in the 126-site cell, where both relaxed the forms and the bands. HSE06 had no search of its own. The number of unpaired electrons was held, and a path on which it changes could be lower. A charged cell has a uniform background, and no correction, which would nearly cancel in a barrier. There is no zero-point, thermal, spin–orbit or added dispersion term.", "known_errors": "Against measured barriers of interstitials, r²SCAN missed 13 in covalent semiconductors, mostly silicon, by 0.11 eV on average (at worst 0.75 too low); 5 of H, Li and He in TiO₂, SnO₂ and In₂O₃ by 0.42 eV on average (at worst 1.15 too low); and 10 loosely measured ones, most in nitrides, by 0.43 eV on average (at worst 1.15 too low). HSE06 did about as well. None was of a halogen or in HfO₂, ZrO₂ or Al₂O₃, and a measured barrier can include trapping or be along a harder direction. The search can miss a lower form or path. A second one, with other random starts and twice the effort, moved 3 of 97 barriers by over 0.1 eV. VASP, on the same structures, came within 0.02 eV of 18 r²SCAN barriers of closed-shell defects in hosts with a gap, on average, and 0.11 at worst.", "migration_barrier_eV": {"r2SCAN": 0.02, "HSE06": 0.0}, "r2SCAN_barrier_is_for_travel": "along [0 0 1]", "directions": {"about": "These are r²SCAN's as relaxed, and those by extent count from form A. Directions and planes are in the conventional cell, and stand for their equivalents, which together may span more dimensions than one path does. All but the lowest had a lighter search, and so are upper bounds.", "r2SCAN_barriers_by_extent_of_travel_eV": {"along [0 0 1]": 0.02}}, "path": {"about": "Structures and energies here are r²SCAN's as relaxed, before the final single points, and energies count from form A. A letter stands for all of a form's copies by symmetry, and a hop may be taken either way. Up to five of the lowest forms are listed, with those on the path. Other atoms than those named may lie well off their sites.", "forms": {"A": {"r2SCAN_energy_eV": 0.0, "is": "Mn between the sites. Nearest to the guest are 3 N at 2.28 Å, 6 N at 2.74 to 2.77 Å and at least 3 Si at 2.77 Å."}, "B": {"r2SCAN_energy_eV": 4.61, "is": "Mn between the sites. Nearest to the guest are 1 N at 1.91 Å, 4 N at 2.12 Å and 3 Si at 2.34 to 2.38 Å."}}, "hops": [{"hop": 1, "between": ["A", "A"], "largest_moves": "Mn by 1.5 Å", "r2SCAN_energies_along_it_eV": [0.0, 0.01, 0.02, 0.01, 0.0], "is_the_highest": true}], "a_sequence_of_hops_that_repeats": [1], "at_the_highest_saddle": "Nearest to the guest are 6 N at 2.40 Å and at least 6 Si at 2.85 Å."}, "r2SCAN_as_relaxed_by_sites_in_the_supercell_eV": {"126": 0.02, "280": 0.02, "126, for the larger cell's form and saddle": 0.02}, "structures": {"about": "The cells are the host's r²SCAN ones. The atoms are those within 4.5 Å of the guest, in Å from it, as r²SCAN relaxed them. The saddle needn't lie beside the lowest form.", "space_group": "P6_3/m (176)", "conventional_cell_ang": [[7.605, 0.0, 0.0], [-3.803, 6.587, 0.0], [0.0, 0.0, 2.906]], "supercell_ang": [[0.0, 0.0, 14.528], [15.211, 0.0, 0.0], [-7.606, 13.173, 0.0]], "lowest_form": ["Mn 0.00 0.00 0.00", "N -0.97 2.06 -0.02", "N 2.27 -0.19 -0.02", "N -1.30 -1.87 -0.02", "N 0.99 -2.13 1.42", "N -2.34 0.20 1.42", "N 1.35 1.92 1.42", "Si -2.51 1.17 -0.02", "Si 0.24 -2.76 -0.02", "Si 2.27 1.59 -0.02", "N 0.99 -2.13 -1.46", "N -2.34 0.21 -1.46", "N 1.35 1.93 -1.46", "Si -0.22 2.70 1.46", "Si 2.45 -1.17 1.46", "Si -2.23 -1.54 1.46", "Si -0.21 2.70 -1.50", "Si 2.45 -1.17 -1.50", "Si -2.23 -1.54 -1.50", "N -1.01 2.17 2.89", "N -1.38 -1.97 2.89", "N 2.39 -0.21 2.89", "N -1.01 2.17 -2.93", "N 2.39 -0.21 -2.93", "N -1.38 -1.97 -2.93", "Si -2.42 1.16 2.90", "Si 0.21 -2.67 2.90", "Si 2.21 1.51 2.90", "Si -2.42 1.16 -2.94", "Si 0.21 -2.67 -2.94", "Si 2.21 1.52 -2.94", "N -3.83 2.22 -0.02", "N 0.00 -4.43 -0.02", "N 3.84 2.21 -0.02"], "highest_saddle": ["Mn 0.00 0.00 0.00", "N 2.29 -0.20 0.71", "N -0.97 2.08 0.71", "N 1.31 1.88 -0.71", "N -1.31 -1.88 0.71", "N 0.97 -2.08 -0.71", "N -2.29 0.20 -0.71", "Si 2.26 1.57 0.75", "Si 0.23 -2.74 0.75", "Si -2.49 1.17 0.75", "Si 2.49 -1.17 -0.75", "Si -0.23 2.74 -0.75", "Si -2.26 -1.57 -0.75", "N 1.38 1.96 2.18", "N 1.01 -2.17 2.18", "N -2.39 0.21 2.18", "N 2.39 -0.21 -2.18", "N -1.01 2.17 -2.18", "N -1.38 -1.96 -2.18", "Si 2.42 -1.16 2.20", "Si -0.20 2.68 2.20", "Si -2.22 -1.52 2.20", "Si 2.22 1.52 -2.20", "Si 0.20 -2.68 -2.20", "Si -2.42 1.16 -2.20", "N 2.38 -0.21 3.63", "N -1.01 2.17 3.63", "N -1.37 -1.96 3.63", "N 1.37 1.96 -3.63", "N 1.01 -2.17 -3.63", "N -2.38 0.21 -3.63", "N 3.82 2.21 0.72", "N 3.82 -2.21 -0.72", "N 0.00 4.42 -0.72", "N 0.00 -4.42 0.72", "N -3.82 2.21 0.72", "N -3.83 -2.21 -0.72"]}, "warnings_in_any_run_including_those_set_aside": {"cutoff_below_recommended": "The cutoff of 420 eV is below the recommended 500 eV.", "changed_orbitals": "An atom's p, d or f electrons moved to other orbitals or atoms between two SCF runs.", "unstable_start": "The SCF energy dropped by 0.680 eV from the starting state, which is more than expected.", "changed_spin": "The magnetic moment of an atom or the cell changed by 0.3 Bohr magnetons between two SCF runs.", "neb_electronic_states": "The barrier may be based on energies from two different electronic states.", "barrier_in_doubt": "The path is highest at an end point, so it has no barrier, to the accuracy of force_tolerance.", "neb_end_point": "The first end point is at least 0.006 eV higher than another geometry on the same side of the energy maximum, so the barrier from this end point is underestimated."}, "run_times": ["a first look at one charge, with several r²SCAN relaxations side by side, in our DFT code (127 atoms): 863 s on 16 vCPUs (AMD EPYC).", "a stretch of the search, which is many r²SCAN relaxations and elastic bands, in our DFT code, 4 runs (127 to 281 atoms): 509 to 4,806 s each on 16 vCPUs (AMD EPYC).", "r²SCAN single point, in our DFT code, 2 runs (127 atoms): 48 to 50 s each on 16 vCPUs (AMD EPYC).", "r²SCAN single point, at the higher cutoff and on the finer mesh, in our DFT code, 2 runs (281 atoms): 100 to 104 s each on 16 vCPUs (AMD EPYC).", "relaxations in r²SCAN and then in HSE06, in our DFT code (127 atoms): 185 s on 16 vCPUs (AMD EPYC).", "elastic bands in r²SCAN and then in HSE06, with their ends' relaxations, in our DFT code (127 atoms): 663 s on 16 vCPUs (AMD EPYC).", "HSE06 single point, in our DFT code (127 atoms): 129 s on 16 vCPUs (AMD EPYC)."]}